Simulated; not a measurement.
{"formula": "SrCuTeF", "space_group": "P4/nmm", "property": "quasiparticle band gap", "method": {"name": "G₀W₀ from r²SCAN with the DFT code's correction for the incomplete basis, without phonons or spin–orbit coupling, but for the values that name the coupling", "program": "The DFT code, with the basis correction from", "known_error": "In our tests on 40 compounds of Cu, G₀W₀ from r²SCAN with the basis correction and the self-energy's diagonal alone missed 26 measured band gaps by 0.3 eV on average (by 14% in the median) and by 0.8 at worst, and was too wide in 6 and too narrow in 20. It lay from 0.19 eV below to 0.78 eV above the 14 measured optical gaps, which excitons can lower, and differed from them by 7% in the median. Spin–orbit coupling was included in those tests."}, "notes": ["For the gap with spin–orbit coupling, each band edge is moved as the coupling moves it in r²SCAN.", "Excitons absorb light below this gap: by some tens of meV in a covalent semiconductor, by up to several tenths of an eV in an oxide, and by 1 to 4 eV where molecular ions or separate groups, such as NO₂⁻ or VO₄³⁻, hold them."], "caution": "Some of these results are doubtful; see the notes after them.", "values": {"band_gap_eV": 2.92, "gap_type": "direct, or nearly so", "valence_top_at": "Γ", "conduction_bottom_at": "Γ", "least_direct_gap_eV": 2.92, "numerical_error_eV": 0.25, "quasiparticle_weight_at_valence_top": 0.75, "quasiparticle_weight_at_conduction_bottom": 0.79, "gap_between_the_same_states_in_r²SCAN_eV": 1.85, "gap_between_the_same_states_with_bare_exchange_eV": 9.3, "band_gap_with_spin_orbit_eV": 2.76, "least_direct_gap_with_spin_orbit_eV": 2.76}, "structure": {"origin_choice": 2, "cell": {"a": 4.24, "c": 9.206}, "sites": [["Sr", "2c", 0.25, 0.25, 0.3542], ["Cu", "2a", 0.75, 0.25, 0], ["Te", "2c", 0.25, 0.25, 0.8262], ["F", "2b", 0.75, 0.25, 0.5]], "relaxed_in": "r²SCAN", "starting_structure": "a calculated one from the Materials Project"}, "ground_state": {"method": "r²SCAN", "program": "dft", "energy_above_hull_meV_per_atom": 11, "band_gap_eV": 1.84, "band_gap_with_spin_orbit_eV": 1.69, "magnetic_order": "none"}, "notes_on_the_results": {"notes": ["Other k-points, in another valley or along a flat band, lie so near an edge in energy that whether the gap is direct is too close to tell. Taken at face value, the valence band is 0.01 eV lower at Z than at Γ.", "On 50 k-points, with the screening and the empty bands cut off at 100 eV, G₀W₀'s gap is an unconverged 2.51 eV between the final edge states. Extrapolating the mesh, from 16 and 50 points, changes that by +0.02 eV. The DFT code's own correction for the incomplete basis, taken from two further runs on that finer mesh, one without it and one with it and with the program's own choice of bands and screening cutoff, changes it by +0.38 eV. The numerical error is about ±0.25 eV, mostly from the basis. The basis's share of that error isn't measured for this crystal, but is taken as 40% of the correction, and at least 0.25 eV.", "The compact d levels of Cu converge very slowly with the basis in GW, so where they form a band edge, the gap rests on the DFT code's correction for that basis, and may be off by a few tenths of an eV.", "As is usual, this G₀W₀ takes only the self-energy's diagonal, and linearises the quasiparticle equation. The weights Z are from the runs without the basis correction.", "The DFT code gives the quasiparticle levels and their correction for the basis, and our own scripts extrapolate them in k-points and interpolate them onto a denser mesh of k-points."]}, "run_times": {"this_property": ["G₀W₀@r²SCAN quasiparticle energies with their ground state, 2 runs (8 atoms, 428 bands, 100 eV screening cutoff): 12 s (16 k-points) and 27 s (50 k-points) on 4 vCPUs (AMD EPYC).", "r²SCAN single point with band energies (8 atoms, 64 k-points, bands at 13 k-points): 6 s on 4 vCPUs (AMD EPYC).", "G₀W₀@r²SCAN quasiparticle energies without the basis correction, with their ground state (8 atoms, 50 k-points, 428 bands, 100 eV screening cutoff): 30 s on 4 vCPUs (Intel Xeon).", "G₀W₀@r²SCAN quasiparticle energies with the basis correction, with their ground state (8 atoms, 50 k-points, 282 bands, 100 eV screening cutoff): 30 s on 4 vCPUs (Intel Xeon).", "r²SCAN+SOC single point with band energies (8 atoms, 64 k-points, with a search for the band edges over many further k-points): 11 s on 16 vCPUs (AMD EPYC).", "Together these used 9.9 vCPU-minutes."]}}